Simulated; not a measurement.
{"formula": "SrMg9Pt2", "space_group": "I4_1/amd", "property": "orbital make-up of the electronic states", "method": {"name": "r²SCAN, with Löwdin's projections of the states", "program": "our DFT code", "known_error": "In our tests on 61 crystals, our DFT code and VASP agreed within 0.05 eV on a centre and 1 point on a share nine times in ten, but another choice of orbitals often changes a share by 10 to 60% of itself, and typically moves a centre by 0.1 eV, or by 0.3 for an early metal's d and 0.7 for a metal's p."}, "notes": ["Our DFT code projects the states on free atoms' orbitals, made orthogonal by Löwdin's method, and our own script averages over energy, so counts and shares are approximate.", "A shell's centre is the mean energy of the middle 80% of its filled states, over all its element's atoms, and its marks are the means around their 10% and 90% points. Its count includes its share of the bonds, so a formally empty shell has one too.", "Energies are from the Fermi level, and states are counted down to −12 eV. A shell may have gaps between its marks, so its centre is a mean and needn't be a level. Weight in a distant band can pull a mark far out, and the centre too.", "Densities of states are of both spins, and are converged to about 5%, except beside narrow peaks and in dips. Those at the Fermi level are averaged over about 0.1 eV, so beside a steep edge they take in its tail.", "The empty d shell of Sr is projected on for the shares, and not for the counts.", "The d shell of Sr is wide enough to take in part of the neighbours' states, so its weight at the Fermi level can be too high.", "These states are calculated without spin–orbit coupling, which would split Pt 5d."], "caution": "Some of these results are doubtful; see the notes after them.", "structure": {"origin_choice": 2, "cell": {"a": 11.702, "c": 7.662}, "sites": [["Sr", "4a", 0, 0.75, 0.125], ["Mg", "4b", 0, 0.25, 0.375], ["Mg", "32i", 0.1233, 0.0513, 0.1974], ["Pt", "8d", 0, 0, 0.5]], "relaxed_in": "r²SCAN", "starting_structure": "a calculated one from the Alexandria database"}, "values": {"filled_shells": {"Pt 5d": {"electrons_per_atom": 9.5, "centre_eV": -3.28, "lower_mark_eV": -4.1, "upper_mark_eV": -2.3}}, "states_at_the_fermi_level_per_eV_per_atom": 0.6, "mean_states_per_eV_per_atom_in_ranges_from_the_fermi_level": {"−1.5 to 0 eV": 0.38, "−0.3 to 0 eV": 0.52, "0 to 0.3 eV": 0.56, "0 to 1.5 eV": 0.37}, "shares_at_the_fermi_level_percent": {"Sr 4d": 17, "Pt 5d": 7, "the rest": 76}, "states_at_the_fermi_level_per_eV_per_atom_of_its_element": {"Sr 4d": 1.22, "Pt 5d": 0.24}}, "ground_state": {"method": "r²SCAN", "program": "our DFT code", "energy_above_hull_meV_per_atom": 39, "magnetic_order": "none"}, "notes_on_the_results": {"notes": ["Within 1.5 eV of the Fermi level the density of states, per eV and atom and averaged over about 0.1 eV, is highest (0.61) at +0.05 eV. It stays above half of that from −1.13 to +0.62 eV. Within 1.5 eV of the Fermi level it is lowest (0.27) at +0.95 eV.", "The rest of the states lies in shells that aren't named, such as most elements' outer s, or in no orbital, as between the atoms. At the Fermi level it is so large that the named shells are a poor description. Most metals' empty p shells aren't projected on, so their neighbours' counts and shares take in part of that weight."]}, "run_times": {"this_property": ["Our DFT code, r²SCAN single point with density of states, 2 runs (24 atoms, 6×6×6 k-mesh, 10×10×10 k-mesh for the density of states): 55 s to 1.9 min each on 16 vCPUs.", "Of these, the runs added for the analysis of the shells (methods run: r²SCAN) used 30 vCPU-minutes.", "Of these, the runs added for the analysis of the Fermi level (methods run: r²SCAN) used 15 vCPU-minutes.", "A calculation may also rest on runs that weren't added for it."]}}